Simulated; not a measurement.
{"formula": "K3YbV2O8", "space_group": "P-3m1", "property": "electronic permittivity and Born charges", "method": {"name": "HSE06 perturbation theory, with the ions held, on the structure from r²SCAN, in its magnetic order", "program": "dft", "known_error": "In our tests of HSE06 on 15 magnetic insulators, beside four in which it gave no value or didn't finish, the electronic permittivity was typically 6% from the measured one, and no crystal's mean error was much over 10%, except in two compounds of Eu, whose values were 20 and 51% too high."}, "notes": ["The indices and the reflectance, at normal incidence, hold well below the gap and above the vibrations, and the polarisability is by Clausius and Mossotti's relation. A single permittivity is a mean over directions, and the single index and the reflectance follow from the mean electronic permittivity. The principal indices are listed lowest first, and the birefringence is their spread.", "Tensors have x along a and y in the plane of a and b, and a Born tensor is that of the atom at its site's listed position, with a row for each direction of the field. An element's sites are numbered in the structure's order.", "The structure's stability wasn't tested in HSE06.", "The values leave out spin–orbit coupling.", "The remaining notes are on the crystal's structure and ground state.", "r²SCAN binds trivalent Yb too weakly, by about 0.6 eV for each Yb atom beyond its usual error, and divalent YbCl₂ by 0.4, in our tests against measurement. It also puts Yb's filled 4f levels too high, which narrows the gap of a compound of divalent Yb or closes it.", "Beside the open 4f shell of trivalent Ce, Eu or Yb, the gap in r²SCAN usually opens at the 4f levels, and was 4 to 8 times too narrow in our tests on five oxides.", "r²SCAN can choose the wrong magnetic order, or give one to a crystal that really has none."], "caution": "Some of these results are doubtful; see the notes after them.", "values": {"electronic_permittivity": 3.08, "refractive_index": 1.75, "principal_refractive_indices": [1.749, 1.756, 1.756], "birefringence": 0.007, "reflectance_below_the_gap": 0.075, "electronic_polarisability_Å3_per_formula_unit": 21.9, "electronic_permittivity_tensor": [[3.08, 0, 0], [0, 3.08, 0], [0, 0, 3.06]], "born_charges_e": [{"site": "K1", "mean": 1.24, "tensor": [[1.26, 0, 0], [0, 1.26, 0], [0, 0, 1.21]]}, {"site": "K2", "mean": 1.2, "tensor": [[1.13, 0, 0], [0, 1.13, 0], [0, 0, 1.33]]}, {"site": "Yb", "mean": 4.8, "tensor": [[5.07, 0, 0], [0, 5.07, 0], [0, 0, 4.25]]}, {"site": "V", "mean": 3.75, "tensor": [[3.74, 0, 0], [0, 3.74, 0], [0, 0, 3.78]]}, {"site": "O1", "mean": -1.57, "tensor": [[-0.73, 0, 0], [0, -0.73, 0], [0, 0, -3.26]]}, {"site": "O2", "mean": -2.13, "tensor": [[-3.09, 1.14, -1.14], [1.14, -1.78, 0.66], [-0.96, 0.56, -1.53]]}]}, "structure": {"cell": {"a": 5.884, "c": 7.486}, "sites": [["K", "1a", 0, 0, 0], ["K", "2d", "1/3", "2/3", 0.3182], ["Yb", "1b", 0, 0, 0.5], ["V", "2d", "1/3", "2/3", 0.7575], ["O", "2d", "1/3", "2/3", 0.9772], ["O", "6i", 0.1741, 0.8259, 0.6755]], "relaxed_in": "r²SCAN", "starting_structure": "a calculated one from the Materials Project"}, "ground_state": {"method": "r²SCAN", "program": "dft", "energy_above_hull_meV_per_atom": 0, "magnetic_order": "ferromagnetic", "kind_of_order_is_decided_in_this_method": false}, "notes_on_the_results": {"notes": ["Where the gap without exact exchange is narrow or closed, as it is here, HSE06's electronic permittivity can be far off.", "The remaining notes are on the crystal's structure and ground state.", "The magnetic order is undecided, since the runs disagree on how the lowest states rank.", "The magnetic order is in doubt, since the runs that ranked the orders may have filled the orbitals differently.", "An earlier run with moments ended about 22 meV per atom below the ground state that is given, in a state of the electrons that the final runs didn't find again. So the crystal's energy is probably too high by about that, and the differences between its magnetic orders are in doubt."]}, "run_times": {"this_property": ["HSE06 single point (14 atoms, 36 k-points, spin-polarised): 91 s on 16 vCPUs (Intel Xeon).", "HSE06 DFPT permittivity and Born charges with their ground state (14 atoms, 36 k-points, spin-polarised): 6.5 min on 32 vCPUs (Intel Xeon).", "Together these used 3.9 vCPU-hours."]}}